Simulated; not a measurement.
{"formula": "Zn2CrTa2O8", "space_group": "P-1", "property": "relaxed structure and formation energy", "method": {"name": "r²SCAN+U (U = 1 eV on Cr)", "program": "dft", "known_error": "On oxides and halides with a U in our tests, it missed measured formation enthalpies by 0.03 eV per atom and volumes by 1% on average. Its competing phases and elements may have used any of our builds. Put on one zero, their energies agreed within 0.13 meV per atom in nine of ten, but about one magnetic run in fifty ended in another state."}, "notes": ["A learned potential took the relaxation's first steps, and DFT finished it. No distortion of lower symmetry was looked for, except any that an order of spins or orbitals brings, so the crystal may be unstable against one.", "The values with spin–orbit coupling rest on a further run, with no atom moved and the spins started along c. All the others leave it out.", "The hull is built from a list of measured and predicted phases of these elements, in the same method. Most of those were relaxed by a learned potential and then loosely by DFT, which in a few left the potential's cell as it was.", "The energies of the metals with a U, and of O₂, F₂ and Cl₂, each have a shift that is fitted to measured formation enthalpies.", "A label such as Zn1 counts that element's sites, in the structure's order.", "The formation energy is relative to hcp Zn, Cr's fitted energy, bcc Ta and O₂'s fitted energy.", "In our tests on oxides, the gap in r²SCAN with a U missed measured ones by 0.5 eV on average, and was about as often too wide as too narrow.", "r²SCAN+U can choose the wrong magnetic order, or give one to a crystal that really has none."], "caution": "Some of these results are doubtful; see the notes after them.", "values": {"formation_energy_eV_per_atom": -2.538, "energy_above_hull_meV_per_atom": 73, "band_gap_eV": 1.35, "gap_is_direct": false, "least_direct_gap_eV": 1.37, "density_g_per_cm3": 7.48, "volume_Å3_per_atom": 11.49, "magnetic_order": "antiferromagnetic", "kind_of_order_is_decided_in_this_method": true, "net_moment_μB_per_formula_unit": 0.0, "formation_energy_with_spin_orbit_eV_per_atom": -2.536, "band_gap_with_spin_orbit_eV": 1.34, "dimensions_of_bonding": 3, "is_polar": false, "nearest_neighbours_Å": {"Ta–O": 1.83, "Zn–O": 1.95, "Cr–O": 2.01}, "neighbours": {"Zn1 and Zn2": "6 O (4 at 1.95 to 2.14 and 2 at 2.53 to 2.65 Å) [ZnO₆ octahedron, uneven bonds, angles 68 to 118°; more O from 3.15 Å]", "Cr": "6 O (4 at 2.01 to 2.09 and 2 at 2.37 to 2.45 Å) [CrO₆ octahedron, uneven bonds, angles 83 to 101°]", "Ta1 and Ta2": "6 O at 1.83 to 2.26 Å [TaO₆ octahedron, uneven bonds, angles 75 to 103°]", "O1": "2 Ta at 1.98 and 2.04 Å and 1 Cr at 2.09 Å", "O2": "3 Zn (1 at 1.95, 1 at 2.56 and 1 at 2.65 Å) and 2 Ta at 2.03 and 2.20 Å", "O3": "1 Ta at 1.83 Å and 2 Cr at 2.01 and 2.37 Å", "O4 and O5": "3 Zn at 1.96 to 2.14 Å and 1 Ta at 1.98 to 2.00 Å", "O6": "1 Ta at 1.86 Å and 2 Cr at 2.06 and 2.07 Å", "O7": "3 Zn (1 at 1.95, 1 at 2.53 and 1 at 2.55 Å) and 2 Ta at 2.02 and 2.26 Å", "O8": "2 Ta at 1.94 and 1.99 Å (109° apart) and 1 Cr at 2.45 Å"}, "shortest_distances_of_other_pairs_Å": {"Zn–Zn": 2.95, "Cr–Cr": 3.1, "Zn–Ta": 3.13, "Ta–Ta": 3.19, "Cr–Ta": 3.51}, "lowest_mixture_of_other_formulas": [{"formula": "ZnTa2O6", "space_group": "Pbcn", "share_of_atoms": 0.692, "formation_energy_eV_per_atom": -2.892, "structure_is_from": "the Materials Project"}, {"formula": "ZnCr2O4", "space_group": "Fd-3m", "share_of_atoms": 0.269, "formation_energy_eV_per_atom": -2.261, "structure_is_from": "the Materials Project"}, {"formula": "Zn", "share_of_atoms": 0.038}], "energy_above_that_mixture_meV_per_atom": 73}, "structure": {"cell": {"a": 5.205, "b": 5.946, "c": 9.985, "alpha": 104.79, "beta": 90.94, "gamma": 91.24}, "sites": [["Zn", "2i", 0.2379, 0.0677, 0.4398], ["Zn", "2i", 0.2652, 0.6269, 0.5581], ["Cr", "2i", 0.248, 0.8578, 0.0029], ["Ta", "2i", 0.2292, 0.4708, 0.234], ["Ta", "2i", 0.2666, 0.2133, 0.7645], ["O", "2i", 0.0671, 0.7085, 0.1455], ["O", "2i", 0.067, 0.4137, 0.6388], ["O", "2i", 0.0687, 0.2149, 0.1204], ["O", "2i", 0.1347, 0.9452, 0.6128], ["O", "2i", 0.3624, 0.3454, 0.3869], ["O", "2i", 0.414, 0.052, 0.882], ["O", "2i", 0.4365, 0.7923, 0.3644], ["O", "2i", 0.4427, 0.5153, 0.8539]], "relaxed_in": "r²SCAN+U (U = 1 eV on Cr)", "before_relaxation": {"source": "a calculated one from the Materials Project", "space_group": "P-1", "cell": {"a": 5.286, "b": 6.021, "c": 10.144, "alpha": 104.41, "beta": 90.88, "gamma": 91.08}, "sites": [["Zn", "2i", 0.2324, 0.0634, 0.4353], ["Zn", "2i", 0.2682, 0.6302, 0.5582], ["Cr", "2i", 0.2468, 0.8551, 0.0022], ["Ta", "2i", 0.225, 0.469, 0.2342], ["Ta", "2i", 0.2705, 0.2196, 0.764], ["O", "2i", 0.0616, 0.7029, 0.1457], ["O", "2i", 0.0712, 0.42, 0.6411], ["O", "2i", 0.0716, 0.2122, 0.122], ["O", "2i", 0.142, 0.9516, 0.6128], ["O", "2i", 0.3593, 0.3441, 0.3877], ["O", "2i", 0.4115, 0.0597, 0.8829], ["O", "2i", 0.4301, 0.7877, 0.3609], ["O", "2i", 0.447, 0.5183, 0.8522]]}}, "notes_on_the_results": {"notes": ["Through its 6 O, each Zn shares a face with 1 Ta, edges with 6 Zn, and corners with 6 Ta. Through its 6 O, Cr shares edges with 2 Cr, and corners with 8 Ta. Through its 6 O, each Ta shares a face with 1 Zn, edges with 2 Ta, and corners with 6 Zn and 4 Cr.", "No other structure of this formula was found to lie lower.", "Occupations of the d shells' natural orbitals, out of 1 for each spin, with U = 1 eV on Cr: Cr, majority 0.98 × 3, 0.92, 0.22 and minority 0.16, 0.09, 0.05, 0.04 × 2.", "The electrons with a U may settle in several states, and this is the lowest that a search found in this cell.", "The band gap is indirect, from a point near k = (−0.2, 0.14, 0.17) to Γ. The least direct gap lies at a point near k = (−0.08, 0.15, 0.13). Here k is in the reciprocal axes of the conventional cell."]}, "run_times": {"relaxation_and_ground_state": ["The learned potential PET-OMat, first guess at the structure, which DFT may not use (26 atoms): 17 s on 4 vCPUs (AMD EPYC).", "r²SCAN+U single point, 7 runs (26 atoms, spin-polarised): from 16 s (18 k-points, light settings) to 6.5 min (140 k-points) on 4 vCPUs, summing to 15 min.", "r²SCAN+U search for the lowest filling of the orbitals, 2 runs (26 atoms, 12 k-points, spin-polarised, light settings): 56 to 72 s each on 4 vCPUs (Intel Xeon).", "r²SCAN+U relaxation (26 atoms, 72 k-points, spin-polarised, 8 steps): 6 s on one H100 GPU.", "r²SCAN+U relaxation (26 atoms, 36 k-points, spin-polarised, 6 steps): 1.7 min on 4 vCPUs (Intel Xeon 6975P-C).", "r²SCAN+U single point, 20 runs (spin-polarised, light settings): from 18 s (26 atoms, 80 k-points) to 50 s (52 atoms, 40 k-points) on 16 vCPUs (AMD EPYC), summing to 11 min.", "r²SCAN+U single point with band energies (26 atoms, 140 k-points, bands at 131 k-points, spin-polarised): 76 s on 16 vCPUs (AMD EPYC).", "r²SCAN+U single point with band energies, 2 runs (26 atoms, spin-polarised): 41 s (24 k-points, bands at 14 k-points) and 2.6 min (140 k-points, bands at 31 k-points) on 4 vCPUs (AMD EPYC 9R45).", "r²SCAN+U+SOC single point with band energies (26 atoms, 24 k-points, bands at 14 k-points): 3.7 min on 16 vCPUs (AMD EPYC).", "Together these used 5.7 vCPU-hours and 6 s of an H100."]}}